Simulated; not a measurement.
{"formula": "Ta3SiN4", "space_group": "Pm-3m", "property": "pair of antisites", "of": {"defect": "Si and Ta on each other's sites", "charge": 0}, "method": {"name": "r²SCAN supercell, relaxed in a fixed cell", "program": "dft", "known_error": "It wasn't checked against measurement; in seven tests a larger cell changed it by up to 0.34 eV, and may change it by more where the two atoms aren't neighbours or leave their sites."}, "notes": ["The values leave out spin–orbit coupling."], "values": {"energy_to_exchange_two_nearby_atoms_eV": null}, "structure": {"cell": {"a": 4.391}, "sites": [["Ta", "3c", 0, 0.5, 0.5], ["Si", "1a", 0, 0, 0], ["N", "1b", 0.5, 0.5, 0.5], ["N", "3d", 0.5, 0, 0]], "relaxed_in": "r²SCAN", "starting_structure": "an ordered model of a disordered alloy, made by putting other elements into a structure from the Materials Project or the Crystallography Open Database and relaxing it with the learned potential PET-OMat"}, "ground_state": {"method": "r²SCAN", "program": "dft", "energy_above_hull_meV_per_atom": 782, "magnetic_order": "none"}, "notes_on_the_results": {"notes": ["Its energy isn't settled. The crystal itself has a lower form, into which the defect lets it relax. With both atoms back on their own sites, the supercell of 72 atoms relaxes to 340 meV per atom under the crystal, or 24.50 eV in all. There N has moved furthest, by 0.72 Å, and to within 0.1 Å the space group is P1. The electrons or holes that it frees crowd the bands of so small a supercell, which can make its energy far too high. In a supercell of 72 atoms that repeats every 9.8 Å, the calculation gave 0.09 eV for the exchange of Si–Ta (3.11 Å). The swap is set against the supercell relaxed without it, which lies 24.50 eV under the undistorted crystal. A lone swap's energy in this crystal may be very different, so nothing here counts as a value. A learned potential (PET-OMat) finds the crystal itself ready to distort, as DFT does, so DFT started from the undistorted crystal. Other minima weren't looked for, and one may be lower."]}, "run_times": {"this_property": ["The learned potential PET-OMat, relaxations of a supercell with an antisite pair (72 atoms, 1 defect position): 56 s on 16 vCPUs (Intel Xeon).", "r²SCAN relaxation in a fixed cell, 2 runs (72 atoms, 3×3×3 k-mesh): 2.9 min (16 steps) and 3.3 min (14 steps) on 16 vCPUs (AMD EPYC).", "r²SCAN single point, 5 runs: from 26 s (8 atoms, 1,944 k-points) to 9.2 min (72 atoms, 6×6×6 k-mesh) on 16 vCPUs (AMD EPYC), summing to 18 min.", "r²SCAN single point (8 atoms, 243 k-points): 15 s on 4 vCPUs (AMD EPYC).", "Together these used 6.6 vCPU-hours.", "Its runs, timed or not, include those on the perfect crystal."]}}